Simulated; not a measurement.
{"formula": "Sr2PdPt3Sn4", "space_group": "P-4m2", "property": "optical response and colour of a metal", "method": {"name": "r²SCAN", "program": "dft", "known_error": "In our tests on 21 metals, its reflectance near 633 nm missed the measured one by 4 percentage points in the median, but by 19 to 28 in copper, TiN and AuAl₂, and in an earlier test by 38 in VN."}, "notes": ["The spectrum is that of independent particles, without local fields or spin–orbit coupling. The free electrons' damping isn't calculated, but taken as 0.1 eV. The transitions between bands are smeared by 0.1 eV, and their lifetimes, which would smooth peaks and dips, are left out.", "A reflectance is a flat surface's at normal incidence, and the colour is that of its mirror reflection in daylight. They and ε are means over polarisations. The film is free-standing and has that mean ε, and the sunlight is AM1.5G. The sphere is far smaller than the wavelength, and a value for a range is a mean over photon energy.", "The lowest plasmon is taken as the first energy at which ε₁ rises through zero with an ε₂ under 2, or under 5 if that zero is sharp. The strongest peak of energy loss can lie far higher. Over 8 eV ε₁ often grazes zero, so the plasmon can be many eV wide, and another zero could have counted. Its energy hasn't been tested against measurement."], "structure": {"cell": {"a": 4.666, "c": 10.645}, "sites": [["Sr", "2g", 0, 0.5, 0.2451], ["Pd", "1a", 0, 0, 0], ["Pt", "1b", 0.5, 0.5, 0], ["Pt", "2g", 0, 0.5, 0.6273], ["Sn", "1c", 0.5, 0.5, 0.5], ["Sn", "1d", 0, 0, 0.5], ["Sn", "2g", 0, 0.5, 0.8774]], "relaxed_in": "r²SCAN", "starting_structure": "a calculated one from the Alexandria database"}, "values": {"unscreened_plasma_energy_of_free_electrons_eV": 4.57, "least_unscreened_plasma_energy_over_polarisations_eV": 3.07, "polarisation_of_plasmon_and_onset": "across c", "lowest_plasmon_eV": 12.1, "interband_onset_eV": null, "reflectance_percent": {"450 nm": 49, "550 nm": 62, "633 nm": 66, "650 nm": 68}, "permittivity_at_633_nm": {"ε1": -10, "ε2": 12}, "interband_ε2": {"0.5 eV": 51, "0.75 eV": 59, "1 eV": 40, "1.25 eV": 25, "1.5 eV": 20, "2 eV": 11, "3 eV": 5.6, "5 eV": 6.7}, "plasmonic_quality_−ε1/ε2_at_633_nm": 0.85, "colour_CIELAB": {"L*": 82, "a*": 0, "b*": 12, "C*": 12}, "sunlight_absorbed_by_an_opaque_piece_percent": 35, "daylight_through_a_10_nm_film_percent": 39, "width_of_hyperbolic_range_eV": 0.0, "absorption_of_a_small_sphere_in_water_um2_per_um3": {"400 to 700 nm": 32, "700 to 1350 nm": 5.1}, "mean_interband_ε2_from_800_to_2500_nm": 39}, "ground_state": {"method": "r²SCAN", "program": "dft", "energy_above_hull_meV_per_atom": 0, "magnetic_order": "none"}, "notes_on_the_results": {"notes": ["The free electrons' plasma energy is 4.57 eV (5.2 across c and 3.1 along c). The plasmon is given for light polarised across c, where the crystal conducts best. That polarisation's ε₁ first rises through zero at 3.74 eV, but with an ε₂ of 5.5 that is too damped to count as a plasmon. The lowest zero that is sharp, or has little loss, is the plasmon at 12.10 eV.", "Up to 8 eV, the mean ε₂ of the transitions between bands has a local peak of 7.3 at 5.4 eV. For light polarised across c, the ε₂ of the transitions between bands is already over 1 at 0.3 eV, the lowest energy that is looked at, so no onset is given. A clear window, in which it stays under 1 just above the plasmon, is looked for only where the plasmon lies under 5 eV.", "At 633 nm, depending on the polarisation, it reflects 64% across c and 72% along c, a contrast of 8 points.", "Between 0.5 and 5 eV, a small sphere of it in water absorbs with its most prominent peak at 2.90 eV, where its cross-section for each volume is 53 μm² per μm³ and ε is −2.1 + 3.4i for the polarisation that absorbs most. The sphere's plasmon needs ε₁ near −3.5 and a small ε₂.", "From 3.10 eV to 3.74 eV, ε₁ is negative for one polarisation and positive for another, and that is the widest of several such stretches. But to count as hyperbolic it has to be larger in size than ε₂ in both, and no such range is 0.05 eV wide. Within that stretch it comes nearest at 3.21 eV, where ε is −1.4 + 5.9i across c and 0.89 + 3.7i along c."]}, "run_times": {"this_property": ["r²SCAN single point with independent-particle optics (10 atoms, 256 k-points, 128-point k-mesh for the optics, 174 bands, k·p interpolation between the k-points): 2.5 min on 4 vCPUs (AMD EPYC)."]}}